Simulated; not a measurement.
{"formula": "C10H14O", "space_group": "Cmc2_1", "property": "electric field gradients and quadrupole couplings", "method": {"name": "r²SCAN+rVV10", "program": "dft", "known_error": "In our tests on 74 crystals, 83 quadrupole couplings of various elements lay typically 10% from the measured ones, and within 25% four times in five, though small ones can be far off."}, "notes": ["The gradients are for atoms at rest. Vzz is the tensor's principal value of largest size. A coupling is the size of eQVzz/h, for the isotope's tabulated quadrupole moment Q (Stone, IAEA, INDC(NDS)-0833, 2021). A site's number counts its element's sites in the structure's order.", "Our tests had no ²H. Where water or a CH₃, NH₃ or NH₄ group turns, a measured coupling is an average, and can be far smaller.", "The remaining notes are on the crystal's structure and ground state.", "In a crystal of molecules, the gap in r²SCAN+rVV10 was typically 35 to 45% narrower than by G₀W₀ in our tests."], "values": {"sites": {"C1": {"Vzz_1e21_V_per_m2": -0.34, "asymmetry": 0.66}, "C2": {"Vzz_1e21_V_per_m2": -0.57, "asymmetry": 0.19}, "C3": {"Vzz_1e21_V_per_m2": -0.39, "asymmetry": 0.52}, "C4": {"Vzz_1e21_V_per_m2": 5.58, "asymmetry": 0.2}, "C5": {"Vzz_1e21_V_per_m2": 0.8, "asymmetry": 0.58}, "C6": {"Vzz_1e21_V_per_m2": 0.81, "asymmetry": 0.58}, "C7": {"Vzz_1e21_V_per_m2": -0.48, "asymmetry": 0.64}, "H1": {"Vzz_1e21_V_per_m2": 2.74, "asymmetry": 0.0, "isotope": "2H", "quadrupole_coupling_size_MHz": 0.19, "highest_NQR_line_MHz": 0.142}, "H2": {"Vzz_1e21_V_per_m2": 2.73, "asymmetry": 0.01, "isotope": "2H", "quadrupole_coupling_size_MHz": 0.188, "highest_NQR_line_MHz": 0.142}, "H3": {"Vzz_1e21_V_per_m2": 2.66, "asymmetry": 0.02, "isotope": "2H", "quadrupole_coupling_size_MHz": 0.184, "highest_NQR_line_MHz": 0.139}, "H4": {"Vzz_1e21_V_per_m2": 2.7, "asymmetry": 0.02, "isotope": "2H", "quadrupole_coupling_size_MHz": 0.187, "highest_NQR_line_MHz": 0.141}, "H5": {"Vzz_1e21_V_per_m2": 2.73, "asymmetry": 0.03, "isotope": "2H", "quadrupole_coupling_size_MHz": 0.188, "highest_NQR_line_MHz": 0.142}, "H6": {"Vzz_1e21_V_per_m2": 2.73, "asymmetry": 0.02, "isotope": "2H", "quadrupole_coupling_size_MHz": 0.189, "highest_NQR_line_MHz": 0.142}, "H7": {"Vzz_1e21_V_per_m2": 2.73, "asymmetry": 0.01, "isotope": "2H", "quadrupole_coupling_size_MHz": 0.189, "highest_NQR_line_MHz": 0.142}, "H8": {"Vzz_1e21_V_per_m2": 2.74, "asymmetry": 0.0, "isotope": "2H", "quadrupole_coupling_size_MHz": 0.189, "highest_NQR_line_MHz": 0.142}, "O": {"Vzz_1e21_V_per_m2": -18.3, "asymmetry": 0.32, "Vzz_axis": "along a", "isotope": "17O", "quadrupole_coupling_size_MHz": 11.3, "highest_NQR_line_MHz": 3.34}}}, "structure": {"cell": {"a": 6.776, "b": 10.485, "c": 10.329}, "sites": [["C", "4a", 0, 0.084, 0], ["C", "4a", 0, 0.1226, 0.143], ["C", "4a", 0, 0.2683, 0.1528], ["C", "4a", 0, 0.3336, 0.8788], ["C", "8b", 0.1842, 0.137, 0.9329], ["C", "8b", 0.1839, 0.3222, 0.0865], ["C", "8b", 0.1854, 0.284, 0.9423], ["H", "4a", 0, 0.0201, 0.492], ["H", "4a", 0, 0.2987, 0.2542], ["H", "8b", 0.131, 0.0841, 0.1913], ["H", "8b", 0.1823, 0.2157, 0.6321], ["H", "8b", 0.1816, 0.3993, 0.4792], ["H", "8b", 0.1887, 0.1062, 0.8317], ["H", "8b", 0.1864, 0.426, 0.0972], ["H", "8b", 0.1869, 0.1757, 0.3923], ["O", "4a", 0, 0.4046, 0.7852]], "relaxed_in": "r²SCAN+rVV10", "starting_structure": "a measured one from the Crystallography Open Database"}, "ground_state": {"method": "r²SCAN+rVV10", "program": "dft", "energy_above_hull_meV_per_atom": 91, "magnetic_order": "none"}, "notes_on_the_results": {"notes": ["By Löwdin's projections, O's p orbital along the axis of Vzz holds 1.86 electrons, and the two across it 1.44 each on average. These counts move charge from anions to cations, so they compare only between sites with like neighbours, and to about 0.03 electron. In our tests such counts followed large changes of a gradient, but not always those of about 10%.", "The remaining notes are on the crystal's structure and ground state.", "Its volume ends 8% smaller than in the measured structure from which it began. The calculation leaves out thermal and zero-point expansion."]}, "run_times": {"this_property": ["r²SCAN+rVV10 single point with electric field gradients (50 atoms, 108 k-points): 7 s on 16 vCPUs (AMD EPYC).", "r²SCAN+rVV10 single point (50 atoms, 108 k-points): 20 s on 16 vCPUs (AMD EPYC).", "Together these used 7.2 vCPU-minutes."]}}